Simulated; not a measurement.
{"series": "Responses to fields and strains: HfO2 with 1 X on cation sites and 1 anion vacancy, in a cell of 32 formula units, as a (111) film at 0% strain", "what_changes": "the element X", "about": "These values are gathered from the members' own records, and the series may have further members that aren't given here. A pair of members is compared in the methods that have both. The methods disagree on it if two put it in opposite orders, each by more than any stated margin, and it's otherwise too close to tell if one is within that margin. Signs are counted likewise. A percentage is null where the mean size is within the margin. Agreement between methods doesn't show that they're right.", "quantities": [{"quantity": "the polar phase's static permittivity normal to the film", "methods_and_checks": ["DFT, for one domain at 0 K, from structures that the learned potential PET-MAD proposed. Each functional has its own relaxations. Against measurements, the static permittivity of stress-free cells in r²SCAN+rVV10 had errors of −31 to +145% (8 values) in HfO2 and its alloys and −11 to +27% (6 values) in ZrO2 and its alloys."], "members": [{"member": "Sr", "r²SCAN+rVV10": 21.4, "r²SCAN": 22.1, "PBEsol": 22.7, "LDA": 21.5}, {"member": "Mg", "r²SCAN+rVV10": 21.0, "r²SCAN": 21.7, "PBEsol": 22.4, "LDA": 21.2}, {"member": "Ca", "r²SCAN+rVV10": 21.2, "r²SCAN": 21.9, "PBEsol": 22.6, "LDA": 21.4}, {"member": "Ba", "r²SCAN+rVV10": 21.4, "r²SCAN": 22.2, "PBEsol": 22.8, "LDA": 21.5}, {"member": "Be", "r²SCAN+rVV10": 21.5, "r²SCAN": 22.3, "PBEsol": 23.1, "LDA": 21.8}], "agreement": {"margin": 0.2, "all methods": {"on_each_member's_sign": {"agree": 5, "disagree": 0}, "on_each_pair's_order": {"agree": 4, "disagree": 0, "too_close_to_tell": 6}}, "r²SCAN against r²SCAN+rVV10": {"on_each_member's_sign": {"agree": 5, "disagree": 0}, "on_each_pair's_order": {"agree": 4, "disagree": 0, "too_close_to_tell": 6}, "mean_difference": 0.74, "mean_absolute_difference_as_percent_of_the_mean_size": 3.5, "mean_absolute_difference_in_changes_between_members_as_percent_of_their_mean_size": 25.0}, "PBEsol against r²SCAN+rVV10": {"on_each_member's_sign": {"agree": 5, "disagree": 0}, "on_each_pair's_order": {"agree": 4, "disagree": 0, "too_close_to_tell": 6}, "mean_difference": 1.42, "mean_absolute_difference_as_percent_of_the_mean_size": 6.7, "mean_absolute_difference_in_changes_between_members_as_percent_of_their_mean_size": 50.0}, "LDA against r²SCAN+rVV10": {"on_each_member's_sign": {"agree": 5, "disagree": 0}, "on_each_pair's_order": {"agree": 4, "disagree": 0, "too_close_to_tell": 6}, "mean_difference": 0.18, "mean_absolute_difference_as_percent_of_the_mean_size": 0.8, "mean_absolute_difference_in_changes_between_members_as_percent_of_their_mean_size": 41.7}}}, {"quantity": "the polar phase's e33, in C/m²", "methods_and_checks": ["DFT, for one domain at 0 K, from structures that the learned potential PET-MAD proposed. Each functional has its own relaxations. Signs are for an axis along the polarisation, as counted from the fluorite structure. This quantity wasn't checked against measurements in HfO2 or ZrO2."], "members": [{"member": "Sr", "r²SCAN+rVV10": -1.4, "r²SCAN": -1.27, "PBEsol": -1.32, "LDA": -1.47}, {"member": "Mg", "r²SCAN+rVV10": -1.27, "r²SCAN": -1.17, "PBEsol": -1.22, "LDA": -1.34}, {"member": "Ca", "r²SCAN+rVV10": -1.3, "r²SCAN": -1.17, "PBEsol": -1.22, "LDA": -1.36}, {"member": "Ba", "r²SCAN+rVV10": -1.44, "r²SCAN": -1.31, "PBEsol": -1.37, "LDA": -1.55}, {"member": "Be", "r²SCAN": -1.62, "PBEsol": -1.68, "LDA": -1.8}]}, {"quantity": "the polar phase's d33 with its plane clamped, in pm/V", "methods_and_checks": ["DFT, for one domain at 0 K, from structures that the learned potential PET-MAD proposed. Each functional has its own relaxations. Signs are for an axis along the polarisation, as counted from the fluorite structure. This quantity wasn't checked against measurements in HfO2 or ZrO2."], "members": [{"member": "Sr", "r²SCAN+rVV10": -2.27, "r²SCAN": -2.57, "PBEsol": -2.26, "LDA": -1.88}, {"member": "Mg", "r²SCAN+rVV10": -1.56, "r²SCAN": -1.89, "PBEsol": -1.55, "LDA": -1.18}, {"member": "Ca", "r²SCAN+rVV10": -1.88, "r²SCAN": -2.14, "PBEsol": -1.83, "LDA": -1.47}, {"member": "Ba", "r²SCAN+rVV10": -2.27, "r²SCAN": -2.63, "PBEsol": -2.29, "LDA": -1.92}, {"member": "Be", "r²SCAN": -1.83, "PBEsol": -1.56, "LDA": -1.28}]}, {"quantity": "the monoclinic phase's static permittivity normal to the film, with its long axis (when stress-free) at about 55° to the film's normal, its twofold axis at about 55° to the film's normal and the normal within its acute angle", "methods_and_checks": ["DFT, for one domain at 0 K, from structures that the learned potential PET-MAD proposed. Each functional has its own relaxations. Against measurements, the static permittivity of stress-free cells in r²SCAN+rVV10 had errors of −31 to +145% (8 values) in HfO2 and its alloys and −11 to +27% (6 values) in ZrO2 and its alloys."], "members": [{"member": "Sr", "note": "In every method the monoclinic cell lies 25 to 28% of the way from the pure phase to the polar phase, so its permittivity can be far from an undistorted one's.", "r²SCAN+rVV10": 20.5, "r²SCAN": 20.6, "PBEsol": 21.2, "LDA": 20.5}, {"member": "Mg", "note": "In r²SCAN+rVV10, PBEsol and LDA the monoclinic cell lies 26 to 29% of the way from the pure phase to the tetragonal phase, so its permittivity can be far from an undistorted one's.", "r²SCAN+rVV10": 20.3, "r²SCAN": 20.5, "PBEsol": 20.8, "LDA": 19.9}, {"member": "Ca", "note": "In every method the monoclinic cell lies 25 to 29% of the way from the pure phase to the polar phase or the tetragonal phase, so its permittivity can be far from an undistorted one's.", "r²SCAN+rVV10": 20.2, "r²SCAN": 20.3, "PBEsol": 20.8, "LDA": 20.0}, {"member": "Ba", "note": "In r²SCAN+rVV10 and r²SCAN the monoclinic cell lies 26 to 27% of the way from the pure phase to the polar phase, so its permittivity can be far from an undistorted one's.", "r²SCAN+rVV10": 19.9, "r²SCAN": 20.3, "PBEsol": 20.7, "LDA": 19.7}, {"member": "Be", "note": "In every method the monoclinic cell lies 28 to 31% of the way from the pure phase to the tetragonal phase, so its permittivity can be far from an undistorted one's.", "r²SCAN+rVV10": 20.2, "r²SCAN": 20.3, "PBEsol": 20.5, "LDA": 20.2}], "agreement": {"margin": 0.2, "all methods": {"on_each_member's_sign": {"agree": 5, "disagree": 0}, "on_each_pair's_order": {"agree": 3, "disagree": 1, "too_close_to_tell": 6}}, "r²SCAN against r²SCAN+rVV10": {"on_each_member's_sign": {"agree": 5, "disagree": 0}, "on_each_pair's_order": {"agree": 3, "disagree": 0, "too_close_to_tell": 7}, "mean_difference": 0.18, "mean_absolute_difference_as_percent_of_the_mean_size": 0.9, "mean_absolute_difference_in_changes_between_members_as_percent_of_their_mean_size": 53.8}, "PBEsol against r²SCAN+rVV10": {"on_each_member's_sign": {"agree": 5, "disagree": 0}, "on_each_pair's_order": {"agree": 3, "disagree": 0, "too_close_to_tell": 7}, "mean_difference": 0.58, "mean_absolute_difference_as_percent_of_the_mean_size": 2.9, "mean_absolute_difference_in_changes_between_members_as_percent_of_their_mean_size": 92.3}, "LDA against r²SCAN+rVV10": {"on_each_member's_sign": {"agree": 5, "disagree": 0}, "on_each_pair's_order": {"agree": 5, "disagree": 0, "too_close_to_tell": 5}, "mean_difference": -0.16, "mean_absolute_difference_as_percent_of_the_mean_size": 0.8, "mean_absolute_difference_in_changes_between_members_as_percent_of_their_mean_size": 76.9}}}, {"quantity": "the tetragonal phase's static permittivity normal to the film, with its fourfold axis at about 55° to the film's normal", "methods_and_checks": ["DFT, for one domain at 0 K, from structures that the learned potential PET-MAD proposed. Each functional has its own relaxations. Against measurements, the static permittivity of stress-free cells in r²SCAN+rVV10 had errors of −31 to +145% (8 values) in HfO2 and its alloys and −11 to +27% (6 values) in ZrO2 and its alloys."], "members": [{"member": "Mg", "note": "In every method the tetragonal cell has distorted with the cell's own period, and only 41% of the Hf and Zr that could have eight bonds keep them. That can halve its permittivity.", "r²SCAN+rVV10": 31.1, "r²SCAN": 33.6, "PBEsol": 33.7, "LDA": 31.1}, {"member": "Ca", "note": "In every method the tetragonal cell has distorted with the cell's own period, and only 33 to 48% of the Hf and Zr that could have eight bonds keep them. That can halve its permittivity. The tetragonal phase's ions don't respond linearly to fields of ±1 MV/cm in r²SCAN+rVV10, so its linear values may hold only for much smaller ones.", "r²SCAN+rVV10": 34.7, "r²SCAN": 34.7, "PBEsol": 36.3, "LDA": 36.4}, {"member": "Ba", "note": "In every method the tetragonal cell has distorted with the cell's own period, and only 48 to 52% of the Hf and Zr that could have eight bonds keep them. That can halve its permittivity.", "r²SCAN+rVV10": 28.4, "r²SCAN": 30.1, "PBEsol": 30.8, "LDA": 28.2}, {"member": "Be", "note": "In every method the tetragonal cell has distorted with the cell's own period, and only 41 to 63% of the Hf and Zr that could have eight bonds keep them. That can halve its permittivity. The tetragonal phase's ions don't respond linearly to fields of ±1 MV/cm in r²SCAN+rVV10, so its linear values may hold only for much smaller ones. The tetragonal phase's atoms moved further after its cell was relaxed, which leaves a stress of 0.6 GPa in r²SCAN and 0.3 GPa in PBEsol.", "r²SCAN+rVV10": 41.2, "r²SCAN": 28.3, "PBEsol": 60.0, "LDA": 46.3}], "agreement": {"margin": 0.3, "all methods": {"on_each_member's_sign": {"agree": 4, "disagree": 0}, "on_each_pair's_order": {"agree": 3, "disagree": 3}}, "r²SCAN against r²SCAN+rVV10": {"on_each_member's_sign": {"agree": 4, "disagree": 0}, "on_each_pair's_order": {"agree": 3, "disagree": 3}, "mean_difference": -2.17, "mean_absolute_difference_as_percent_of_the_mean_size": 12.6, "mean_absolute_difference_in_changes_between_members_as_percent_of_their_mean_size": 114.0}, "PBEsol against r²SCAN+rVV10": {"on_each_member's_sign": {"agree": 4, "disagree": 0}, "on_each_pair's_order": {"agree": 6, "disagree": 0}, "mean_difference": 6.35, "mean_absolute_difference_as_percent_of_the_mean_size": 18.8, "mean_absolute_difference_in_changes_between_members_as_percent_of_their_mean_size": 123.3}, "LDA against r²SCAN+rVV10": {"on_each_member's_sign": {"agree": 4, "disagree": 0}, "on_each_pair's_order": {"agree": 6, "disagree": 0}, "mean_absolute_difference_as_percent_of_the_mean_size": 5.2, "mean_absolute_difference_in_changes_between_members_as_percent_of_their_mean_size": 41.9}}}]}